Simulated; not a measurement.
{"formula": "PrTa3O9", "space_group": "P2_1/m", "property": "orbital make-up of the electronic states", "method": {"name": "r²SCAN, with Löwdin's projections of the states", "program": "our DFT code", "known_error": "In our tests on 61 crystals, our DFT code and VASP agreed within 0.05 eV on a centre and 1 point on a share nine times in ten, but another choice of orbitals often changes a share by 10 to 60% of itself, and typically moves a centre by 0.1 eV, or by 0.3 for an early metal's d and 0.7 for a metal's p."}, "notes": ["Our DFT code projects the states on free atoms' orbitals, made orthogonal by Löwdin's method, and our own script averages over energy, so counts and shares are approximate.", "A shell's centre is the mean energy of the middle 80% of its filled states, over all its element's atoms, and its marks are the means around their 10% and 90% points. Its count includes its share of the bonds, so a formally empty shell has one too.", "What a shell has below the lowest energy that is counted, as in the 2s bands of N, O and F, is left out, so its count can be short.", "Energies are from the valence-band top, and states are counted down to −12 eV. A shell may have gaps between its marks, so its centre is a mean and needn't be a level. Weight in a distant band can pull a mark far out, and the centre too.", "The shares of the highest filled and the lowest empty state are means over any states that are degenerate with them. Those within 0.3 eV can differ, since a flatter band nearby can outweigh that state.", "The rest of the states lies in shells that aren't named, such as most elements' outer s, or in no orbital, as between the atoms. Most metals' empty p shells aren't projected on, so their neighbours' counts and shares take in part of that weight.", "The d shell of Pr is wide enough to take in part of the neighbours' states, so its weight in the filled states can be too high.", "These states are calculated without spin–orbit coupling, which would split Ta 5d.", "The remaining notes are on the crystal's structure and ground state.", "Pr is calculated as trivalent, with its 4f electrons held in the core, so their moment and levels are left out. Its PAW file is pslibrary's, regenerated with an added f projector that was set by agreement with VASP.", "Pr's filled 4f level can really lie above the anions' bands, and narrow the gap greatly.", "The gap in r²SCAN is usually too narrow, unless a real 4f level lies inside it.", "The ground state's values with spin–orbit coupling are our DFT code's without it, plus the changes that VASP finds in r²SCAN, since our DFT code can't add it with our PAW files that hold 4f electrons in the core."], "values": {"filled_shells": {"Pr 5d": {"electrons_per_atom": 1.1, "centre_eV": -2.76, "lower_mark_eV": -4.6, "upper_mark_eV": -0.9}, "Ta 5d": {"electrons_per_atom": 2.3, "centre_eV": -3.5, "lower_mark_eV": -4.9, "upper_mark_eV": -1.5}, "O 2p": {"electrons_per_atom": 4.9, "centre_eV": -2.14, "lower_mark_eV": -4.5, "upper_mark_eV": -0.4}}, "shares_within_0.3_eV_of_the_valence_band_top_percent": {"O 2p": 95, "Ta 5d": 3, "Pr 5d": 1, "the rest": 1}, "shares_within_0.3_eV_of_the_conduction_band_bottom_percent": {"Ta 5d": 92, "O 2p": 6, "Pr 5d": 2, "the rest": 1}, "shares_of_the_highest_filled_state_percent": {"O 2p": 97, "Ta 5d": 2, "the rest": 1}, "shares_of_the_lowest_empty_state_percent": {"Ta 5d": 93, "O 2p": 3, "Pr 5d": 2, "the rest": 1}}, "structure": {"cell": {"a": 5.44, "b": 7.571, "c": 8.215, "beta": 92.42}, "sites": [["Pr", "2e", 0.0331, 0.25, 0.4337], ["Ta", "2a", 0, 0, 0], ["Ta", "4f", 0.4743, 0.0072, 0.6995], ["O", "2e", 0.0831, 0.25, 0.9856], ["O", "2e", 0.3565, 0.25, 0.6623], ["O", "2e", 0.4452, 0.25, 0.3115], ["O", "4f", 0.1561, 0.5535, 0.7876], ["O", "4f", 0.2681, 0.5367, 0.4672], ["O", "4f", 0.316, 0.5476, 0.1223]], "relaxed_in": "r²SCAN", "starting_structure": "a measured one from the Crystallography Open Database"}, "ground_state": {"method": "r²SCAN", "program": "our DFT code", "energy_above_hull_meV_per_atom": 0, "magnetic_order_without_4f_moments": "none"}, "run_times": {"this_property": ["Our DFT code, r²SCAN single point with density of states (26 atoms, 60 k-points, 560-point k-mesh for the density of states): 67 s on 16 vCPUs (AMD EPYC)."]}}